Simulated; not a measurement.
{"formula": "Ga8As7P", "space_group": "F-43m", "property": "self-trapping of a carrier as a small polaron", "of": {"carrier": "hole"}, "method": {"name": "r²SCAN supercell at one k-point, searched from several distortions in PBEsol, with the carrier's self-interaction avoided by taking its energy from an orbital of the distorted, neutral cell and its forces from a run with a twentieth of it", "program": "VASP 6.6.1, with our DFT code for the permittivities", "known_error": "In 34 cases in oxides and halides, of which only three were free holes, it agreed with measurement on whether a carrier traps itself."}, "notes": ["Only a few of the crystal's bonds and sites were distorted, so a trap elsewhere isn't ruled out.", "The remaining notes are on the crystal's structure and ground state.", "The gap in r²SCAN is typically 20 to 30% too narrow, by our tests."], "values": {"trapping_energy_eV": 0.0}, "structure": {"cell": {"a": 11.278}, "sites": [["Ga", "16e", 0.1251, 0.1251, 0.1251], ["Ga", "16e", 0.6227, 0.6227, 0.6227], ["As", "4a", 0, 0, 0], ["As", "24g", -0.0001, 0.25, 0.25], ["P", "4b", 0.5, 0.5, 0.5]], "relaxed_in": "r²SCAN", "starting_structure": "an ordered model of a disordered alloy, made by putting other elements into a structure from the Materials Project or the Crystallography Open Database and relaxing it with the learned potential PET-OMat"}, "ground_state": {"method": "r²SCAN", "program": "our DFT code", "energy_above_hull_meV_per_atom": 3, "magnetic_order": "none"}, "notes_on_the_results": {"notes": ["The supercell has 64 atoms, and its images lie 11.3 Å apart. In that cell, at one mean-value k-point, away from Γ, VASP relaxed four starting distortions with PBEsol, in which none bound the hole, and then the likeliest of them with r²SCAN. In r²SCAN, at that k-point, the undistorted cell's highest filled orbital is 66% on As, 29% on Ga and 5% on P, counting only what lies within spheres about the atoms.", "No self-trapped hole was found. From the likeliest starting structure it spread too far to count as localised in both functionals, even when the forces that it exerts on the atoms were artificially increased. So the trapping energy is given as 0. A large polaron, wider than the cell, isn't ruled out.", "A starting distortion around a single atom was calculated for As, Ga and P. A lower state may have been missed, since the starting structures covered one of the two sites of Ga."]}, "run_times": {"this_property": ["Our DFT code, r²SCAN single point (16 atoms, 3×3×3 k-mesh): 8 s on 4 vCPUs (AMD EPYC).", "Our DFT code, r²SCAN DFPT Γ-point phonons, permittivity and Born charges with their ground state (16 atoms, 4×4×4 k-mesh, 7×7×7 k-mesh for the density and further k-points of its own for the field's response): 97 s on 16 vCPUs (AMD EPYC)."]}}